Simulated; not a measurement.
{"formula": "K2Zn6O7", "space_group": "P4_2/mnm", "property": "orbital make-up of the electronic states", "method": {"name": "r²SCAN, with Löwdin's projections of the states", "program": "our DFT code", "known_error": "In our tests on 61 crystals, our DFT code and VASP agreed within 0.05 eV on a centre and 1 point on a share nine times in ten, but another choice of orbitals often changes a share by 10 to 60% of itself, and typically moves a centre by 0.1 eV, or by 0.3 for an early metal's d and 0.7 for a metal's p."}, "notes": ["Our DFT code projects the states on free atoms' orbitals, made orthogonal by Löwdin's method, and our own script averages over energy, so counts and shares are approximate.", "A shell's centre is the mean energy of the middle 80% of its filled states, over all its element's atoms, and its marks are the means around their 10% and 90% points. Its count includes its share of the bonds, so a formally empty shell has one too.", "What a shell has below the lowest energy that is counted, as in the 2s bands of N, O and F, is left out, so its count can be short.", "In our tests against measurement (in arXiv:1505.05245 and arXiv:2007.11150), r²SCAN put the d states of Zn and Cd 1.6 to 3.2 eV too high.", "Energies are from the valence-band top, and states are counted down to −12 eV, or −17 for K 3p and Zn 3d. A shell may have gaps between its marks, so its centre is a mean and needn't be a level. Weight in a distant band can pull a mark far out, and the centre too.", "The shares of the highest filled and the lowest empty state are means over any states that are degenerate with them. Those within 0.3 eV can differ, since a flatter band nearby can outweigh that state.", "The remaining notes are on the crystal's structure and ground state.", "The gap of an oxide of Zn, Cd, In or tetravalent Sn in r²SCAN is often half the real one."], "caution": "Some of these results are doubtful; see the notes after them.", "structure": {"cell": {"a": 10.823, "c": 3.318}, "sites": [["K", "4f", 0.3579, 0.3579, 0], ["Zn", "4f", 0.1214, 0.1214, 0], ["Zn", "8i", 0.1521, 0.5869, 0], ["O", "2a", 0, 0, 0], ["O", "4g", 0.3075, 0.6925, 0], ["O", "8i", 0.0042, 0.6878, 0]], "relaxed_in": "r²SCAN", "starting_structure": "a measured one from the Crystallography Open Database"}, "values": {"filled_shells": {"K 3p": {"electrons_per_atom": 6.0, "centre_eV": -12.81, "lower_mark_eV": -13.0, "upper_mark_eV": -12.6}, "Zn 3d": {"electrons_per_atom": 9.9, "centre_eV": -5.19, "lower_mark_eV": -6.2, "upper_mark_eV": -3.0}, "O 2p": {"electrons_per_atom": 5.4, "centre_eV": -2.97, "lower_mark_eV": -6.2, "upper_mark_eV": -0.9}}, "shares_within_0.3_eV_of_the_valence_band_top_percent": {"O 2p": 86, "Zn 3d": 12, "the rest": 3}, "shares_within_0.3_eV_of_the_conduction_band_bottom_percent": {"O 2p": 11, "Zn 3d": 1, "the rest": 87}, "shares_of_the_highest_filled_state_percent": {"O 2p": 87, "Zn 3d": 12, "the rest": 1}, "shares_of_the_lowest_empty_state_percent": {"O 2p": 6, "Zn 3d": 1, "the rest": 93}}, "ground_state": {"method": "r²SCAN", "program": "our DFT code", "energy_above_hull_meV_per_atom": 6, "magnetic_order": "none"}, "notes_on_the_results": {"notes": ["The highest energy at which K 3p holds most of the states is −12.43 eV, and the next band begins 5.65 eV above that.", "The rest of the states lies in shells that aren't named, such as most elements' outer s, or in no orbital, as between the atoms. At the conduction-band bottom it is so large that the named shells are a poor description. Most metals' empty p shells aren't projected on, so their neighbours' counts and shares take in part of that weight.", "The remaining notes are on the crystal's structure and ground state.", "The crystal's relaxation began in space group P4_2nm with 30 atoms in the primitive cell, and ended within 0.03 Å of the higher symmetry of space group P4_2/mnm."]}, "run_times": {"this_property": ["Our DFT code, r²SCAN single point with density of states (30 atoms, 72 k-points, 425-point k-mesh for the density of states): 64 s on 16 vCPUs (AMD EPYC)."]}}